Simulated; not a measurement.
{"formula": "Mg2Ga2Se4S", "space_group": "P-3m1", "property": "Bader charges", "method": {"name": "r²SCAN+rVV10, with Bader's analysis of the density", "program": "our DFT code", "known_error": "In our tests on over 100 crystals, our DFT code's and VASP's mean charges of an element differed by 0.01 e in the median, and by about 0.3 e at most, in perchlorates, where our DFT code's match a calculation with all the electrons."}, "notes": ["Sites are numbered by element in the order of the structure's list, and are given only where an element's atoms differ by 0.05 e or more.", "A Bader charge is not an oxidation state: in a salt it's usually smaller, and in an alloy it also counts how the atoms share the space.", "Our own script averages the atoms' charges, and gives any maximum of the density on a bond between two like atoms of a non-metal or metalloid to those atoms.", "The remaining notes are on the crystal's structure and ground state.", "The gap in r²SCAN+rVV10 is typically 20 to 30% too narrow, by our tests."], "structure": {"cell": {"a": 3.838, "c": 15.874}, "sites": [["Mg", "2d", "1/3", "2/3", 0.0936], ["Ga", "2d", "1/3", "2/3", 0.6725], ["Se", "2d", "1/3", "2/3", 0.3966], ["Se", "2d", "1/3", "2/3", 0.8175], ["S", "1a", 0, 0, 0]], "relaxed_in": "r²SCAN+rVV10", "starting_structure": "a calculated one, made by putting other elements into a structure from the Materials Project or the Crystallography Open Database and relaxing it with the learned potential PET-OMat"}, "values": {"mean_charges_e": {"Mg": 1.69, "Ga": 1.08, "Se": -0.97, "S": -1.68}, "charges_of_unlike_sites_e": {"Se1": -0.73, "Se2": -1.21}, "mean_basin_volumes_Å3": {"Mg": 5.8, "Ga": 14.5, "Se": 32.7, "S": 31.0}}, "ground_state": {"method": "r²SCAN+rVV10", "program": "our DFT code", "energy_above_hull_meV_per_atom": 21, "magnetic_order": "none"}, "run_times": {"this_property": ["Our DFT code, r²SCAN+rVV10 single point with Bader charges (9 atoms, 225 k-points): 20 s on 4 vCPUs (AMD EPYC)."]}}